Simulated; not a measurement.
{"formula": "BaSr3F8", "space_group": "Pm-3m", "property": "point defect", "of": {"defect": "interstitial Ba"}, "method": {"name": "HSE06 supercell at one k-point, with the atoms held where r²SCAN left them after a search in PBEsol, and corrected for its size", "program": "VASP 6.6.1, with our DFT code for the band gap and the permittivities, and pydefect 0.10.1 for the correction"}, "notes": ["VASP then ran HSE06 on six of the defect's structures and on the perfect cell, with the atoms held. Those are the states that were stable in r²SCAN or might become so, and the hybrid hasn't tested any other charge. The valence-band top is the perfect cell's highest level, moved by r²SCAN's step from its k-point to the true top, and the gap of 8.6 eV is HSE06's by our DFT code.", "Only its likeliest places were calculated, so a lower one may have been missed. Only the nearest neighbours are listed, so longer bonds may be left out.", "The remaining notes are on the crystal's structure and ground state.", "The gap of a halide in r²SCAN is typically 25 to 35% too narrow, by our tests."], "caution": "Some of these results are doubtful; see the notes after them.", "structure": {"cell": {"a": 5.894}, "sites": [["Ba", "1a", 0, 0, 0], ["Sr", "3c", 0, 0.5, 0.5], ["F", "8g", 0.2574, 0.2574, 0.2574]], "relaxed_in": "r²SCAN", "starting_structure": "a calculated one from the Alexandria database"}, "values": {"host_band_gap_eV": 8.62, "stable_charges": null, "transition_levels": null}, "ground_state": {"method": "r²SCAN", "program": "our DFT code", "energy_above_hull_meV_per_atom": 14, "magnetic_order": "none"}, "notes_on_the_results": {"notes": ["Charges from +2 to −4 were calculated, in a supercell of 48 atoms whose images lie 10.2 Å apart. There, at one mean-value k-point, away from Γ, VASP relaxed 17 defect structures with PBEsol, and then, with r²SCAN, the best at each charge that the defect held. A relaxation stops, often at its first step in the second functional, once it is predicted to gain under 4 meV more in the first or 8 meV in the second, and that gain is counted. One that runs out of steps may have up to 50 meV left. The size correction (after Kumagai and Oba) uses a static permittivity of 7.0.", "The study in r²SCAN has these doubts. At a charge of 0 the search missed a lower structure, that of the next charge, so its energy and levels aren't settled. A charge more negative than 0 would be unusual for this defect, and isn't counted. Whether a charge more negative than 0 is stable isn't known, since that turns on an energy that this method can't give. The hybrid ran only on its structures, so a level beside a charge of 0 and −1 isn't settled here either.", "As the Fermi level rises through the gap, the defect's charge seems to go from +2 to −1. (+2/−1) isn't settled, and came out 7.38 eV above the valence-band top and 1.25 eV below the conduction-band bottom. It takes more than one electron at once (negative U), and there the charge +1 lies 0.03 eV higher and 0 lies 0.37 eV higher.", "Counting from the valence-band top, the study from r²SCAN's energies, in the same gap, has (+2/+1) at 7.17 eV; (+1/−1) at 7.22 eV. Not all of that study's levels are settled.", "At a charge of +2, it has 8 F at 2.51 Å. At a charge of −1, with one unpaired electron and 46% of the atoms' spin on one Ba and two Sr, it has 8 F at 2.72 to 2.82 Å and 1 Sr at 3.22 Å, and 8 F atoms have moved 1.5 to 1.9 Å off their sites.", "At a charge of −1 the defect has more electrons than its kind usually holds. The extra electrons may be trapped on the host's atoms beside it, and no run shows whether they would be lower if trapped far away.", "HSE06 often makes so wide a gap too narrow, by a few tenths of an eV or, in the widest, by over 2 eV, so levels may lie further from one edge or both than is given, and one just inside the true gap may be missed."], "on_the_method": {"known_error": "This sort of defect wasn't checked systematically, but donors' levels deeper than 0.1 eV were 0.3 eV from measured ones on average, and anion vacancies' 0.5 eV."}}, "run_times": {"this_property": ["Our DFT code, r²SCAN single point (12 atoms, 54 k-points): 6 s on 4 vCPUs (AMD EPYC).", "Our DFT code, HSE06 single point (12 atoms, 32 k-points): 12 s on 16 vCPUs (AMD EPYC).", "Our DFT code, r²SCAN single point with band energies (12 atoms, 5×5×5 k-mesh, bands at 4 k-points): 7 s on 4 vCPUs (AMD EPYC).", "Our DFT code, r²SCAN DFPT Γ-point phonons, permittivity and Born charges with their ground state (12 atoms, 54 k-points, further k-points of its own for the field's response): 15 s on 16 vCPUs (AMD EPYC).", "pydefect, finite-size charge corrections, 25 runs: 2 to 4 s each on 4 vCPUs (AMD EPYC), summing to 65 s.", "Its runs, timed or not, include those on the perfect crystal, and the semilocal search for the defect's structures."]}}